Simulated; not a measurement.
{"formula": "C4H4N6S4Zn", "space_group": "P2_12_12_1", "property": "refractive index and optical absorption", "method": {"name": "r²SCAN+rVV10 by independent particles, moved to HSE06's gap, without excitons, local fields, phonons or spin–orbit coupling", "program": "dft", "known_error": "In our tests on 54 crystals with direct gaps over 1.2 eV, it missed the refractive index measured below the gap by 3% on average, while Abbe numbers were about a quarter too high, and absorption near the edge was often only half the measured."}, "notes": ["Local fields, which are strong in a molecule or a molecular ion, would lower the index most along its bonds, and can halve the birefringence.", "The remaining notes are on the crystal's structure and ground state.", "The gap in r²SCAN+rVV10 is typically 20 to 30% too narrow, by our tests."], "values": {"refractive_index_at_long_wavelengths": 1.97, "electronic_permittivity": 3.9, "refractive_index_at_589_nm": 2.04, "refractive_index_at_589_nm_by_polarisation": {"along a": 1.99, "along b": 2.03, "along c": 2.09}, "birefringence_at_long_wavelengths": 0.08, "birefringence_at_589_nm": 0.102, "abbe_number": 21, "onset_of_direct_absorption_at_1_per_μm_eV": 4.18, "onset_above_band_gap_eV": 0.04, "onset_of_direct_absorption_at_10_per_μm_eV": 4.43, "direct_absorption_at_589_nm_per_μm": 0, "efficiency_of_an_ideal_solar_cell_0.5_μm_thick_by_direct_absorption_percent": 0.0}, "structure": {"cell": {"a": 8.119, "b": 11.028, "c": 11.093}, "sites": [["Zn", "4a", 0.115, 0.1231, 0.1412], ["C", "4a", 0.0536, 0.392, 0.1042], ["C", "4a", 0.1535, 0.0865, 0.6042], ["C", "4a", 0.1893, 0.5589, 0.2074], ["C", "4a", 0.2449, 0.8533, 0.9085], ["N", "4a", 0.0398, 0.5326, 0.2477], ["N", "4a", 0.0357, 0.9386, 0.3107], ["N", "4a", 0.0792, 0.0711, 0.7103], ["N", "4a", 0.1638, 0.9443, 0.9533], ["N", "4a", 0.2218, 0.9797, 0.0635], ["N", "4a", 0.2177, 0.3523, 0.7528], ["H", "4a", -0.0089, 0.1321, 0.7332], ["H", "4a", 0.1399, 0.0301, 0.7791], ["H", "4a", 0.0937, 0.3531, 0.7411], ["H", "4a", 0.2401, 0.6923, 0.3268], ["S", "4a", -0.0007, 0.2664, 0.0181], ["S", "4a", 0.0961, 0.198, 0.502], ["S", "4a", 0.2009, 0.7839, 0.7729], ["S", "4a", 0.2447, 0.4674, 0.0868]], "relaxed_in": "r²SCAN+rVV10", "starting_structure": "a measured one from the Crystallography Open Database"}, "ground_state": {"method": "r²SCAN+rVV10", "program": "dft", "energy_above_hull_meV_per_atom": 215, "magnetic_order": "none"}, "notes_on_the_results": {"notes": ["Every transition is moved up by 0.82 eV, which makes the least direct gap 4.15 eV, as in HSE06. That is also its band gap, to within 0.02 eV.", "The transition across r²SCAN+rVV10's least direct gap, at Γ, is forbidden or nearly so: its Kane energy 2|p|²/m is under 0.01 eV. The first transition at that point whose mean Kane energy is 1 eV or more lies 0.44 eV higher.", "Some polarisation reaches 1 per μm at 4.16 eV, and at 4.44 eV all of them do, a spread of 0.28 eV. By axis, it is first reached at 4.44 eV along a, 4.16 eV along b and 4.19 eV along c.", "Up to 11 eV, the mean ε₂, smoothed by 0.1 eV, has peaks of 4.9 at 4.6 eV, 2.5 at 5.7 eV, 5.2 at 7.0 eV and 3.9 at 9.3 eV.", "The onsets share the error of HSE06's gap. In our tests on crystals other than halides to which it gave 4 to 6 eV, HSE06 missed 14 measured band gaps by 0.4 eV on average, nearly always too narrow, and 28 edges of absorption by as much, either way."]}, "run_times": {"this_property": ["HSE06 single point with band energies (76 atoms, 8 k-points, bands at 6 k-points): 51 s on 32 vCPUs (AMD EPYC).", "r²SCAN+rVV10 single point with independent-particle optics (76 atoms, 16 k-points, 388 bands, k·p interpolation between the k-points): 83 s on 16 vCPUs (AMD EPYC).", "r²SCAN+rVV10 single point with independent-particle optics (76 atoms, 16 k-points, 1 k-point for the optics, 115 empty bands): 63 s on 16 vCPUs (AMD EPYC).", "Together these used 66 vCPU-minutes."]}}